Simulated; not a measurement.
{"subject": "Segregation of Cl in place of Al to the Σ3 (112)[1-10] symmetric tilt boundary of RhAl (CsCl type)", "series": ["Guests in place of Al at the Σ3 (112)[1-10] symmetric tilt boundary of RhAl (CsCl type), in which the guest changes", "Cl in place of Al at the grain boundaries of RhAl (CsCl type), in which the boundary changes"], "method": "Plane-wave PAW r²SCAN, at a cutoff of 450 eV, with no spin–orbit coupling, zero-point energy or entropy. The periodic cell has 192 sites and one guest for every 0.87 nm² of the boundary, 9.9 Å from its images. Its size is fixed, and its second boundary, whose atoms are held, is 14.8 Å away. The learned potential PET-MAD proposed forms at the boundary from 30 starts. r²SCAN relaxed 3 of those forms, mostly the likeliest to be lowest. The perfect crystal, in a cell of 128 sites, was searched likewise. Throughout, the perfect crystal included, the guest replaces one Al atom. It may prefer another sort of site, which isn't compared here. A guest beside a vacancy wasn't tried, and a large one may lie lower there. Relaxations ran to 0.015 eV/Å, looser than the program's default, on 4 k-points with a Gaussian smearing of 0.25 eV. Each energy is a single point on 22 k-points, at a smearing of 0.15 eV, with a search for lower electronic states, extrapolated to no smearing. In those the program solves a few k-points and interpolates to the rest, which isn't its default, and the search's trials take a coarser mesh. The other cells' meshes are about as dense. The other methods are such single points on r²SCAN's lowest structures, scaled to their own volume of RhAl: PBEsol (390 eV, lengths × 0.9977) and RPBE (390 eV, lengths × 1.0142). Neighbours are an element's atoms up to 1.25 times as far as its nearest. A segregation energy is a form's energy less that of the guest's lowest form in the perfect crystal, so a negative one means that the boundary binds it. The perfect crystal's lowest form was also relaxed in r²SCAN in a cell of 432 sites. That changes its lowest energy by -0.14 eV in r²SCAN, and the segregation energies count from there. PBEsol and RPBE take r²SCAN's change. Whether the guest would dissolve or precipitate isn't tested.", "known_errors": "In our tests on 6 cases in conducting compounds, twice the area moved the lowest segregation energy by 0.03 eV on average (3% of the mean size, and at most 0.05 eV), and the change in the work of separation by 0.02 eV on average (2% of the mean size, and at most 0.03 eV). Harder searches on other potentials found a form over 0.05 eV lower, in the bulk or at the boundary, in 1 of 20 random cases, and on the faces in 1 of 20. The wider cells were of NiAl, RuAl and TiN, the searches were in those, ZrN and TaN, and neither had a silicide or an antisite. ", "lab_check": "Too few measurements could be compared to pass or fail our segregation energies in conducting compounds. Against the only one, a loosely measured free energy in NiAl, r²SCAN bound the guest too strongly, by 438% of the measured size.", "clean_boundary": {"method": "r²SCAN", "crystal": "CsCl type", "sigma": 3, "disorientation_deg": 60.0, "energy_J_m2": 0.646, "excess_volume_A": 0.18, "work_of_separation_J_m2": 3.93, "roomiest_hole_radius_A": 1.9, "roomiest_hole_radius_in_the_bulk_A": 1.67, "repeat_in_coincidence_cells": 1, "found_by": "A search of 1,212 trials on interatomic potentials, ranked by the learned PET-MAD, varied the grains' slide, the boundary's number of atoms and its repeat, at the crystal's composition. r²SCAN relaxed the lowest candidates, and this is the lowest of those that ended soundly, or the simplest that ties with it."}, "in_the_perfect_crystal": [{"form": "in place of Al", "r²SCAN": {"site_without_the_guest": {"neighbours": "8 Rh at a mean 2.58 Å and 6 Al at a mean 2.98 Å", "Voronoi_volume_A3": 13.2}, "guest_to_neighbours_A": {"Rh": [2.68, 2.68, 2.68, 2.68, 2.68, 2.68, 2.68, 2.68], "Al": [2.98, 2.98, 2.98, 2.98, 2.98, 2.98]}, "guest_Voronoi_volume_A3": 14.4, "largest_move_of_the_host_A": 0.1, "guest_Bader_charge_e": -0.54}}], "at_the_boundary": [{"form": "in place of Al, 1.3 Å from the plane", "such_places_per_nm2": 9.2, "r²SCAN": {"site_without_the_guest": {"neighbours": "7 Rh at a mean 2.59 Å and 6 Al at a mean 2.93 Å", "Voronoi_volume_A3": 13.7}, "guest_off_that_site_A": 0.57, "guest_to_neighbours_A": {"Al": [2.26], "Rh": [2.45, 2.55, 2.56, 2.94, 2.98, 2.99, 3.06]}, "guest_Voronoi_volume_A3": 15.0, "largest_move_of_the_host_A": 0.22, "guest_Bader_charge_e": -0.71, "segregation_energy_eV": -0.91}}, {"form": "in place of Al, on the plane (the roomiest site)", "such_places_per_nm2": 4.6, "r²SCAN": {"site_without_the_guest": {"neighbours": "8 Rh at a mean 2.64 Å and 6 Al at a mean 3.03 Å", "Voronoi_volume_A3": 14.2}, "guest_to_neighbours_A": {"Rh": [2.52, 2.64, 2.64, 2.67, 2.67, 2.8, 2.8, 2.84], "Al": [3.01, 3.01, 3.12, 3.12, 3.14, 3.14]}, "guest_Voronoi_volume_A3": 15.1, "largest_move_of_the_host_A": 0.1, "guest_Bader_charge_e": -0.5, "segregation_energy_eV": -0.61}}, {"form": "in place of Al, 1.8 Å from the plane (the tightest site)", "such_places_per_nm2": 9.2, "r²SCAN": {"site_without_the_guest": {"neighbours": "8 Rh at a mean 2.59 Å and 6 Al at a mean 2.98 Å", "Voronoi_volume_A3": 13.3}, "guest_off_that_site_A": 0.66, "guest_to_neighbours_A": {"Rh": [2.32, 2.38, 2.38, 2.59, 2.88], "Al": [2.54, 2.9, 2.9]}, "guest_Voronoi_volume_A3": 14.2, "largest_move_of_the_host_A": 0.25, "guest_Bader_charge_e": -0.61, "segregation_energy_eV": 0.0}}], "lowest_form": {"segregation_energy_eV": {"r²SCAN": -0.91, "PBEsol": -0.65, "RPBE": -0.64}, "agreement": "The methods agree on the sign. In r²SCAN, PBEsol and RPBE the boundary binds the guest. They span 0.27 eV, or 30% of the largest."}, "cohesion": {"method": "The cell is parted at the weakest cut that was found for the clean boundary (others may be as weak) by 13 Å of vacuum, with a dipole correction, and relaxed. The change in the work of separation is the guest's energy on the faces less that in its lowest form at the boundary (Rice and Wang's measure), so a positive one strengthens it and a negative one embrittles it. This is ideal brittle parting, with no plasticity, and it matters only as far as the guest gathers there. r²SCAN relaxed 3 of the potential's forms on the faces.", "lab_check": "Too few measurements could be compared to pass or fail our changes to cohesion in conducting compounds. r²SCAN had the right sign for 0 of 2 guests that mechanical tests find to strengthen NiAl's boundaries, or for 2 of 2 with the guest left where the cut finds it. No other compound was checked.", "with_the_guest_in_its_lowest_form_on_or_just_under_either_face": {"form": "1.6 Å beyond the outermost plane of a face that ends in Al and Rh, with one Al site left empty 1.9 Å away", "r²SCAN": {"site_without_the_guest": {"neighbours": "5 Rh at a mean 2.55 Å and 3 Al at a mean 2.92 Å"}, "guest_off_that_site_A": 1.9, "guest_to_neighbours_A": {"Rh": [2.25]}, "largest_move_of_the_host_A": 0.16, "guest_Bader_charge_e": -0.51, "change_in_work_function_eV": 0.54, "segregation_energy_eV": -4.95}, "change_in_work_of_separation_eV_per_guest": {"r²SCAN": -4.04, "PBEsol": -3.48, "RPBE": -3.86}, "at_this_coverage": {"r²SCAN": {"J_m2": -0.74, "percent_of_the_clean_work": -18.9}}, "agreement": "The methods agree on the sign. In r²SCAN, PBEsol and RPBE it lowers the work of separation of the boundary. They span 0.56 eV, or 14% of the largest."}, "with_the_guest_left_where_that_cut_finds_it": "the same form"}, "structure": {"about": "The lowest form at the boundary, relaxed in r²SCAN, in Å, from the guest outwards. The boundary is normal to z.", "cell": [[8.425, 5.159, 0.0], [-8.425, 5.159, 0.0], [0.0, 0.0, 29.547]], "atoms": "Cl 0.00 0.00 0.00; Al 0.01 0.27 2.24; Rh 0.01 -2.38 -0.58; Rh -2.31 -0.67 0.85; Rh 2.32 -0.67 0.85; Rh 0.00 2.88 -0.56; Rh -2.16 1.11 -1.73; Rh 2.17 1.11 -1.73; Al -2.16 1.98 0.81; Al 2.17 1.98 0.81; Rh 0.00 -0.65 -2.99; Al -2.12 -1.46 -1.70; Al 2.13 -1.46 -1.70; Rh 0.00 -2.35 2.22; Al 0.00 1.93 -2.88; Rh 0.00 2.83 2.17; Al -2.11 -3.23 0.81; Al 2.12 -3.22 0.81; Rh -2.11 1.11 3.33; Rh 2.11 1.11 3.33; Al -2.11 -1.46 3.31; Al 2.11 -1.46 3.30; Al -4.24 0.24 -0.54; Al 4.24 0.23 -0.54; Al 0.00 -3.21 -2.94; Al -2.10 3.68 -1.67; Al 2.10 3.68 -1.68; Rh 0.00 -0.59 4.60; Al -2.10 0.25 -4.13; Al 2.10 0.25 -4.13; Al -4.24 0.25 2.17; Al 4.25 0.25 2.17; Rh -4.20 -2.33 -0.56; Rh 4.21 -2.33 -0.56; Al 0.00 2.00 4.55; Al 0.00 -4.95 -0.54; Rh -4.23 -0.62 -2.98; Rh 4.23 -0.62 -2.98; Rh -2.12 -2.34 -4.16; Rh 2.12 -2.34 -4.15; Rh -4.22 -2.32 2.20; Rh 4.23 -2.32 2.20; Al 0.00 -4.93 2.15; Al -2.09 3.70 3.30; Al 2.10 3.70 3.30; Rh 0.00 4.54 -2.98; Rh -2.09 2.83 -4.17; Rh 2.10 2.83 -4.17; Al -4.20 1.96 -2.92; Al 4.20 1.96 -2.92; Rh 0.00 1.12 -5.37; Al 0.00 -1.46 -5.35; Al 0.00 -3.18 4.55; Al -2.11 0.27 5.76; Al 2.11 0.27 5.76; Rh -4.21 -0.59 4.60; Rh 4.21 -0.59 4.60; Rh -6.31 -0.62 0.82; Rh 6.32 -0.62 0.82; Rh 0.00 4.57 4.59; Al -4.21 1.98 4.55; Al 4.22 1.98 4.55; Al 0.00 3.69 -5.37; Rh -2.10 -2.31 5.78; Rh 2.10 -2.31 5.78; Rh -6.32 1.09 -1.71; Rh 6.32 1.09 -1.71; Rh 0.00 -4.04 -5.38; Rh -2.10 2.85 5.78; Rh 2.11 2.85 5.78; Rh -4.21 1.11 -5.37; Rh 4.21 1.11 -5.37; Rh -2.10 -0.60 -6.58; Rh 2.10 -0.60 -6.58; Al -4.22 -1.47 -5.37; Al 4.22 -1.47 -5.37; Rh 0.00 1.13 6.99; Al 0.00 -1.45 7.00; Al -2.10 1.98 -6.58; Al 2.10 1.98 -6.58; Rh -6.31 1.10 3.34; Rh 6.32 1.10 3.34; Al -6.32 0.25 -4.14; Al 6.32 0.25 -4.14; Al 2.11 -3.18 -6.58; Al -2.11 -3.18 -6.58; Al 0.00 0.27 -7.78; Al 0.00 3.71 6.99; Rh 0.00 -4.02 7.00; Rh 0.00 -2.32 -7.79; Rh -4.21 1.14 7.00; Rh 4.21 1.14 7.00; Al -4.21 -1.45 6.99; Al 4.21 -1.45 6.99; Rh 0.00 2.84 -7.79; Rh -2.11 -0.58 8.21; Rh 2.11 -0.58 8.21; Al -6.32 0.27 5.77; Al 6.32 0.27 5.77; Al -2.11 1.99 8.20; Al 2.11 1.99 8.20; Al 4.21 0.27 -7.79; Al -4.21 0.27 -7.79; Al -2.11 -3.17 8.21; Al 2.11 -3.17 8.21; Rh -6.32 -0.60 -6.59; Rh 6.32 -0.60 -6.59; Rh 4.21 -2.32 -7.79; Rh -4.21 -2.32 -7.79; Al 0.00 -4.89 -7.79; Rh 2.10 1.13 -9.01; Rh -2.11 1.13 -9.01; Al 2.10 -1.45 -9.02; Al -2.11 -1.45 -9.02; Al 0.00 0.28 9.42; Rh 0.00 -2.31 9.42; Rh 0.00 2.85 9.41; Al 2.10 3.71 -9.02; Al -2.11 3.71 -9.02; Rh 0.00 -0.59 -10.19; Al 4.21 0.28 9.42; Al -4.21 0.28 9.42; Rh -6.32 -0.59 8.21; Rh 6.32 -0.59 8.21; Al 0.00 2.00 -10.24; Rh 4.21 -2.31 9.41; Rh -4.21 -2.31 9.41; Al 0.00 -4.88 9.42; Al 0.00 -3.16 -10.23; Rh 2.10 1.14 10.64; Rh -2.11 1.14 10.64; Al 2.10 -1.44 10.65; Al -2.11 -1.44 10.65; Rh 4.21 -0.58 -10.19; Rh -4.21 -0.59 -10.19; Rh 6.32 1.13 -9.01; Rh -6.32 1.13 -9.01; Rh 0.00 4.57 -10.19; Al 4.21 2.00 -10.24; Al -4.21 2.00 -10.24; Al 2.10 3.72 10.65; Al -2.11 3.72 10.65; Al 2.10 0.28 -11.48; Al -2.11 0.28 -11.48; Rh 0.00 -0.58 11.81; Rh 2.10 -2.28 -11.45; Rh -2.11 -2.28 -11.45; Rh 2.10 2.88 -11.45; Rh -2.11 2.88 -11.45; Al 0.00 2.01 11.86; Al 0.00 -3.15 11.86; Rh 6.32 1.14 10.64; Rh -6.32 1.14 10.64; Rh 4.21 -0.58 11.81; Rh -4.21 -0.58 11.81; Rh 0.00 1.15 -12.59; Rh 0.00 4.58 11.81; Al 0.00 -1.41 -12.62; Al 4.21 2.01 11.86; Al -4.21 2.01 11.86; Al 6.32 0.28 -11.48; Al -6.32 0.29 -11.48; Al 0.00 3.75 -12.62; Rh 0.00 -4.00 -12.59; Al 2.10 0.29 13.11; Al -2.11 0.29 13.11; Rh 4.21 1.15 -12.59; Rh -4.22 1.15 -12.59; Al 4.21 -1.41 -12.62; Al -4.22 -1.41 -12.62; Rh 2.10 -2.28 13.08; Rh -2.11 -2.28 13.08; Rh 2.10 2.88 13.08; Rh -2.11 2.88 13.08; Rh 2.10 -0.54 -13.96; Rh -2.11 -0.54 -13.96; Rh 0.00 1.15 14.21; Al 2.10 2.03 -13.96; Al -2.11 2.03 -13.96; Al 0.00 -1.41 14.25; Al 2.10 -3.13 -13.96; Al -2.11 -3.13 -13.96; Al 6.32 0.29 13.11; Al -6.32 0.29 13.11; Al 0.00 3.75 14.25; Rh 0.00 -4.00 14.21; Rh 4.21 1.15 14.21; Rh -4.22 1.15 14.21; Al 4.21 -1.41 14.25; Al -4.22 -1.41 14.25; Rh 6.31 -0.54 -13.96; Rh -6.32 -0.54 -13.96"}, "run_times": ["relaxations with the learned potential PET-MAD, which propose the guest's sites, 3 runs (128 to 192 atoms): 60 to 297 s each on 16 vCPUs (AMD EPYC).", "r²SCAN relaxation, 8 runs (128 to 192 atoms): 104 to 829 s each on 8 vCPUs (AMD EPYC, Intel Xeon).", "r²SCAN single point, with a search for lower electronic states, in the DFT code, 4 runs (128 to 432 atoms): 32 to 126 s each on one H100.", "r²SCAN single point, with a search for lower electronic states, in the DFT code, 5 runs (128 to 192 atoms): 207 to 1,212 s each on 16 vCPUs (AMD EPYC).", "PBEsol stresses of the perfect crystal, for its lattice, in the DFT code (2 atoms): 10 s on 16 vCPUs (AMD EPYC).", "PBEsol single point, with a search for lower electronic states, in the DFT code, 2 runs (128 to 192 atoms): 89 to 447 s each on 16 vCPUs (Intel Xeon).", "PBEsol single point, with a search for lower electronic states, in the DFT code, 4 runs (128 to 192 atoms): 21 to 42 s each on one H200.", "RPBE stresses of the perfect crystal, for its lattice, in the DFT code (2 atoms): 8 s on 16 vCPUs (AMD EPYC).", "RPBE single point, with a search for lower electronic states, in the DFT code, 2 runs (128 to 192 atoms): 90 to 493 s each on 16 vCPUs (AMD EPYC).", "RPBE single point, with a search for lower electronic states, in the DFT code, 4 runs (128 to 192 atoms): 20 to 37 s each on one H200.", "r²SCAN single point, with a search for lower electronic states, in the DFT code, 3 runs (192 atoms): 46 to 66 s each on one H200.", "r²SCAN relaxation, 2 runs (192 to 432 atoms): 15 to 16 s each on one H100.", "r²SCAN relaxation, 3 runs (192 atoms): 391 to 602 s each on 16 vCPUs (AMD EPYC).", "r²SCAN relaxation (192 atoms): 16 s on one H200."]}